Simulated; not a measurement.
{"formula": "TiWO4", "space_group": "Cmmm", "property": "dielectric response", "method": {"name": "r²SCAN+U (U = 1.4 eV on Ti and 3 eV on W) finite displacements for the vibrations and the Born charges, by forces and Berry phases, and PBEsol+U (U = 6.2 eV on W) perturbation theory for the electronic permittivity, at 0 K, in its magnetic order", "program": "dft", "known_error": "In our tests on magnetic insulators, nearly all with a U, PBEsol's electronic permittivity on its own structures was typically 17% above the measured one (17 crystals, whose mean errors ran from 5 to 40%), and in CrN, where it stood in as it does here, both permittivities were about 35% above those of one measured film, but no tested crystal had a moment on a 4d or 5d metal."}, "notes": ["The indices and the reflectance, at normal incidence, hold well below the gap and above the vibrations, and the polarisability is by Clausius and Mossotti's relation. A single permittivity is a mean over directions, and the single index and the reflectance follow from the mean electronic permittivity. The principal indices are listed lowest first, and the birefringence is their spread.", "Tensors have x along a and y in the plane of a and b, and a Born tensor is that of the atom at its site's listed position, with a row for each direction of the field. An element's sites are numbered in the structure's order.", "The listed frequencies are harmonic, at Γ and transverse, with each degenerate set given once, and a negative one is imaginary. Stability away from Γ wasn't calculated.", "The values leave out spin–orbit coupling.", "The remaining notes are on the crystal's structure and ground state.", "The gap in r²SCAN+U may be too narrow, but a U on Mo or W can also open a gap in a crystal that is really a metal.", "The magnetic orders were compared without spin–orbit coupling, which is strong on W, and can change which is lowest.", "r²SCAN+U can choose the wrong magnetic order, or give one to a crystal that really has none."], "caution": "Some of these results are doubtful; see the notes after them.", "structure": {"cell": {"a": 6.565, "b": 6.678, "c": 3.023}, "sites": [["Ti", "2a", 0, 0, 0], ["W", "2c", 0.5, 0, 0.5], ["O", "4h", 0.195, 0, 0.5], ["O", "4i", 0, 0.2913, 0]], "relaxed_in": "r²SCAN+U (U = 1.4 eV on Ti and 3 eV on W)", "starting_structure": "a calculated one from the Alexandria database"}, "values": {"static_permittivity": null, "electronic_permittivity": 7.44, "ionic_permittivity": null, "refractive_index": 2.73, "principal_refractive_indices": [2.559, 2.723, 2.89], "birefringence": 0.331, "reflectance_below_the_gap": 0.215, "electronic_polarisability_Å3_per_formula_unit": 10.8, "static_permittivity_tensor": null, "electronic_permittivity_tensor": [[6.55, 0, 0], [0, 8.35, 0], [0, 0, 7.42]], "born_charges_e": [{"site": "Ti", "mean": 6.49, "tensor": [[4.98, 0, 0], [0, 7.83, 0], [0, 0, 6.66]]}, {"site": "W", "mean": 5.3, "tensor": [[6.3, 0, 0], [0, 4.43, 0], [0, 0, 5.17]]}, {"site": "O1", "mean": -3.05, "tensor": [[-4.57, 0, 0], [0, -1.4, 0], [0, 0, -3.18]]}, {"site": "O2", "mean": -2.85, "tensor": [[-1.07, 0, 0], [0, -4.74, 0], [0, 0, -2.73]]}], "infrared_active_frequencies_cm-1": [96, 232, 256, 260, 333, 359, 426, 436, 567], "permittivity_that_each_adds": null, "other_optical_frequencies_cm-1": [-264, 143, 416, 420, 625, 784], "highest_polar_longitudinal_frequency_cm-1": 786}, "ground_state": {"method": "r²SCAN+U", "program": "dft", "energy_above_hull_meV_per_atom": 19, "magnetic_order": "antiferromagnetic"}, "notes_on_the_results": {"notes": ["Perturbation theory here doesn't take r²SCAN with spin, so the electronic permittivity is PBEsol+U's, on the same structure. HSE06 gave no electronic permittivity. The response to a field didn't converge with the k-points of our usual mesh, and no finer one was run. So PBEsol stood in for HSE06, with a U of 6.2 eV on W. In our tests PBEsol+U's value was 8 to 34% above HSE06's in seven magnets, and 81% in one with a narrow gap, so it doesn't compare well with another crystal's in HSE06.", "The static permittivity is too unsure to count as a result. A vibration at Γ is imaginary, at 264i cm⁻¹, so in r²SCAN+U the crystal would distort, unless zero-point motion or heat holds it. The ions' response holds only at a minimum. Moving the atoms along the vibration at 264i cm⁻¹ would lower the space group to C2/m. As calculated, the static permittivity would be 34.8 along a, 34.5 along b and 120 along c, with a mean of 62.9.", "The lowest optical vibration's kinetic energy is 100% O, and the highest one's 100% O.", "By site, the lowest vibration's kinetic energy is 100% O2.", "With so narrow a gap the electronic permittivity can be far off.", "Whether it has a gap depends on its magnetic state, since it is a metal in at least one other that was tried.", "The structure's symmetry forbids piezoelectricity.", "For comparison, the crystal was relaxed again and calculated wholly in PBEsol, with a U of 6.2 eV on W. Its volume there is 0.2% smaller. Its gap on the k-mesh is then 0.89 eV. That gives a mean electronic permittivity of 7.31 and no firm static one, with the lowest vibration at 314i cm⁻¹. That relaxation, and any run in PBEsol with phonons or Berry phases, count in this record's times, but not in its values.", "A separate calculation in HSE06, on the structure that is given, and free to go on to a finer k-mesh, gave a mean electronic permittivity of 9.52.", "The remaining notes are on the crystal's structure and ground state.", "Another structure of this formula, one from the Materials Project in space group P2/m, lies 6 meV per atom below the crystal.", "In rougher runs, whose k-points may differ, another magnetic order lies only 2.3 meV per W above the one that is given, and has a gap in r²SCAN+U that is about 0.4 eV narrower.", "Against the structure on which the magnetic orders were first compared, the lowest one's relaxation strains the crystal by up to 2.9% and shifts atoms by up to 0.04 Å.", "A U works against bonds between atoms of Mo or W, and favours moments in their place. In this crystal, atoms of Mo or W have moments, and their polyhedra share edges or faces. Not all such neighbours really bond. But if these do, their moments, their couplings and the gap may be false, and a form with shorter bonds may be more stable. An oxide may also seem much more stable than it is: of 36 with such moments, the U lowered the energy above the hull in 28, and by over 100 meV per atom in 11."]}, "run_times": {"this_property": ["r²SCAN+U finite-difference Γ-point phonons with their ground state (24 atoms, 96 k-points, spin-polarised): 13 min on 16 vCPUs (Intel Xeon).", "r²SCAN+U single point with Berry-phase polarisation, 17 runs (24 atoms, 6×6×6 k-mesh, spin-polarised): 45 s to 2.9 min each on 16 vCPUs (Intel Xeon), summing to 28 min.", "HSE06 single point (24 atoms, 36 k-points, spin-polarised): 4.0 min on 16 vCPUs (Intel Xeon).", "HSE06 DFPT permittivity and Born charges with their ground state (24 atoms, 36 k-points, spin-polarised): 41 min on 32 vCPUs (Intel Xeon).", "PBEsol+U single point, 6 runs (24 atoms, spin-polarised): from 8 s (3×3×3 k-mesh, light settings) to 16 s (36 k-points) on 4 vCPUs, summing to 75 s.", "PBEsol+U single point, 3 runs (24 atoms, spin-polarised): from 9 s (144 k-points) to 17 s (192 k-points) on 16 vCPUs (AMD EPYC), summing to 38 s.", "PBEsol+U search for the lowest filling of the orbitals, 3 runs (24 atoms, 3×3×3 k-mesh, spin-polarised, light settings): 11 to 67 s each on 4 vCPUs, summing to 90 s.", "PBEsol+U single point with band energies, 6 runs (24 atoms, 144 k-points, spin-polarised): from 12 s (bands at 15 k-points) to 27 s (bands at 84 k-points) on 16 vCPUs, summing to 2.0 min.", "PBEsol+U DFPT permittivity and Born charges with their ground state (24 atoms, 96 k-points, 384-point k-mesh for the field's response in a reduced basis, spin-polarised): 7.5 min on 16 vCPUs (Intel Xeon).", "PBEsol+U relaxation (24 atoms, 96 k-points, spin-polarised, 6 steps): 21 s on 16 vCPUs (AMD EPYC).", "PBEsol+U DFPT Γ-point phonons, permittivity and Born charges with their ground state (24 atoms, 96 k-points, 384-point k-mesh for the field's response in a reduced basis, spin-polarised): 37 min on 16 vCPUs (Intel Xeon).", "Together these used 46 vCPU-hours."]}}